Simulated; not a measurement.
{"formula": "CsAgF3", "space_group": "I4/mmm", "property": "relaxed structure and formation energy", "method": {"name": "r²SCAN", "program": "dft", "known_error": "On oxides and halides in our tests, it missed measured formation enthalpies by 0.07 eV per atom and volumes by 1% on average. Its competing phases and elements may have used any of our builds. Put on one zero, their energies agreed within 0.13 meV per atom in nine of ten, but about one magnetic run in fifty ended in another state."}, "notes": ["A learned potential took the relaxation's first steps, and DFT finished it. No distortion of lower symmetry was looked for, except any that an order of spins or orbitals brings, so the crystal may be unstable against one.", "The hull is built from a list of measured and predicted phases of these elements, in the same method. Most of those were relaxed by a learned potential and then loosely by DFT, which in a few left the potential's cell as it was.", "In our tests the cohesive energies of 22 transition metals missed by 0.4 eV per atom on average, and a compound carries its elements' errors in proportion.", "The states at the Fermi level are averaged over about 0.1 eV.", "A label such as Ag1 counts that element's sites, in the structure's order.", "The formation energy is relative to bcc Cs, fcc Ag and F₂ molecules.", "Without a U, r²SCAN can turn an insulating oxide or halide with moments into a metal.", "r²SCAN can give a metal moments that are too large, or that the real one lacks, and can choose the wrong order."], "values": {"formation_energy_eV_per_atom": -2.081, "energy_above_hull_meV_per_atom": 0, "cohesive_energy_eV_per_atom": 3.32, "band_gap_eV": 0.0, "states_at_fermi_level_per_eV_per_atom": 0.17, "unenhanced_sommerfeld_coefficient_mJ_per_K2_per_mol_of_atoms": 0.41, "density_g_per_cm3": 5.61, "volume_Å3_per_atom": 17.61, "magnetic_order": "antiferromagnetic", "kind_of_order_is_decided_in_this_method": true, "net_moment_μB_per_formula_unit": 0.0, "dimensions_of_bonding": 3, "is_polar": false, "nearest_neighbours_Å": {"Ag–F": 2.08, "Cs–F": 3.12}, "neighbours": {"Cs": "12 F (4 at 3.12 and 8 at 3.16 Å) [CsF₁₂ cuboctahedron]", "Ag1": "6 F (2 at 2.08 and 4 at 2.30 Å) [AgF₆ octahedron, uneven bonds]", "Ag2": "6 F (4 at 2.11 and 2 at 2.45 Å) [AgF₆ octahedron, uneven bonds]", "F1": "2 Ag at 2.08 and 2.45 Å (180° apart) and 4 Cs at 3.12 Å", "F2": "2 Ag at 2.11 and 2.30 Å (180° apart) and 4 Cs at 3.16 Å"}, "shortest_distances_of_other_pairs_Å": {"Cs–Ag": 3.85}, "lowest_mixture_of_other_formulas": [{"formula": "Cs3Ag2F7", "space_group": "Ccce", "share_of_atoms": 0.8, "formation_energy_eV_per_atom": -2.225, "structure_is_by_analogy": true}, {"formula": "AgF2", "space_group": "Pbca", "share_of_atoms": 0.2, "formation_energy_eV_per_atom": -1.328, "structure_is_from": "the Materials Project"}], "energy_above_that_mixture_meV_per_atom": -36}, "measured": ["Measured at an unlisted temperature, in space group I4/mcm: a = 6.489 Å and c = 8.520 Å (Odenthal and Hoppe, Monatshefte für Chemie - Chemical Monthly, 1971; COD 1509275). The relaxed volume is 1.8% smaller. The relaxed crystal has another symmetry than the measured one: its cell's shape differs by strains of up to 4.0%, and its atoms are displaced by up to 0.09 Å.", "Measured on CsAgF3 (I4/mcm): volume 17.94 Å³/atom (diffraction)."], "structure": {"cell": {"a": 6.232, "c": 9.07}, "sites": [["Cs", "4d", 0, 0.5, 0.25], ["Ag", "2a", 0, 0, 0], ["Ag", "2b", 0, 0, 0.5], ["F", "4e", 0, 0, 0.2296], ["F", "8h", 0.2606, 0.2606, 0]], "relaxed_in": "r²SCAN", "before_relaxation": {"source": "a calculated one from the Open Quantum Materials Database", "space_group": "I4/mmm", "cell": {"a": 6.147, "c": 9.06}, "sites": [["Cs", "4d", 0, 0.5, 0.25], ["Ag", "2a", 0, 0, 0], ["Ag", "2b", 0, 0, 0.5], ["F", "4e", 0, 0, 0.237], ["F", "8h", 0.2563, 0.2563, 0]]}}, "notes_on_the_results": {"notes": ["Through its 6 F, each Ag shares corners with 6 Ag (Ag–F–Ag 180°). That count leaves out Cs.", "Another structure of this formula, a measured one (COD 1509275) in space group I4/mcm, lies 4 meV per atom below the crystal, which counts as a tie, and its volume is about 2% larger.", "It has no gap, as the valence and conduction bands overlap, by at least 0.44 eV."]}, "run_times": {"relaxation_and_ground_state": ["The learned potential PET-MAD, first guess at the structure, which DFT may not use (10 atoms): 12 s on 4 vCPUs (AMD EPYC).", "r²SCAN single point, 9 runs: from 6 s (10 atoms, 5×5×5 k-mesh, light settings) to 33 s (10 atoms, 128 k-points, spin-polarised, light settings) on 4 vCPUs (Intel Xeon), summing to 2.9 min.", "r²SCAN single point, 5 runs (spin-polarised): from 11 s (20 atoms, 64 k-points, light settings) to 23 s (20 atoms, 256 k-points) on 16 vCPUs (Intel Xeon), summing to 79 s.", "r²SCAN relaxation, 2 runs (spin-polarised): 17 s (20 atoms, 100 k-points, 6 steps) and 30 s (10 atoms, 6×6×6 k-mesh, 9 steps) on 16 vCPUs (Intel Xeon).", "r²SCAN single point with band energies, 3 runs (20 atoms, 256 k-points, spin-polarised): from 24 s (bands at 22 k-points) to 51 s (bands at 235 k-points) on 16 vCPUs (Intel Xeon), summing to 1.8 min.", "Together these used 74 vCPU-minutes."]}}